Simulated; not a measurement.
{"formula": "HfZrPd2Au2In2", "space_group": "P-4m2", "property": "relaxed structure and formation energy", "method": {"name": "r²SCAN", "program": "our DFT code", "known_error": "On alloys and other crystals with few anions or none in our tests, it missed measured formation enthalpies by 0.05 eV per atom and volumes by 1.5% on average. Its competing phases and elements may have used any of our builds. Put on one zero, their energies agreed within 0.13 meV per atom in nine of ten, but about one magnetic run in fifty ended in another state."}, "notes": ["A learned potential took the relaxation's first steps, and DFT finished it. No distortion of lower symmetry was looked for, except any that an order of spins or orbitals brings, so the crystal may be unstable against one.", "The values with spin–orbit coupling rest on a further run, with no atom moved. All the others leave it out. In our tests on six compounds, our DFT code and VASP differed by 0.01 eV per atom on average in the coupling's effect on the formation energy.", "The hull is built from a list of measured and predicted phases of these elements, in the same method. Most of those were relaxed by a learned potential and then loosely by DFT, which in a few left the potential's cell as it was.", "In our tests the cohesive energies of 22 transition metals missed by 0.4 eV per atom on average, and a compound carries its elements' errors in proportion.", "The states at the Fermi level are averaged over about 0.1 eV.", "A label such as In1 counts that element's sites, in the structure's order.", "Our list of phases has no other structure of this formula, so none was compared."], "values": {"formation_energy_eV_per_atom": -0.618, "energy_above_hull_meV_per_atom": 68, "cohesive_energy_eV_per_atom": 4.61, "band_gap_eV": 0.0, "states_at_fermi_level_per_eV_per_atom": 0.4, "unenhanced_sommerfeld_coefficient_mJ_per_K2_per_mol_of_atoms": 0.93, "density_g_per_cm3": 12.45, "volume_Å3_per_atom": 18.44, "magnetic_order": "none", "formation_energy_with_spin_orbit_eV_per_atom": -0.63, "band_gap_with_spin_orbit_eV": 0.0, "states_at_fermi_level_with_spin_orbit_per_eV_per_atom": 0.4, "dimensions_of_bonding": 3, "is_polar": false, "nearest_neighbours_Å": {"Hf–Pd": 2.85, "Pd–In": 2.85, "Au–In": 2.87, "Hf–Au": 2.87, "Zr–Au": 2.9}, "neighbours": {"Hf": "4 Pd at 2.85 Å, 4 Au at 2.87 Å and 6 In (4 at 3.30 and 2 at 3.38 Å)", "Zr": "4 Au at 2.90 Å, 4 Pd at 2.91 Å and 6 In (4 at 3.30 and 2 at 3.38 Å)", "Pd": "2 Hf at 2.85 Å, 4 In (2 at 2.85 and 2 at 2.91 Å), 2 Zr at 2.91 Å and 5 Au (4 at 3.30 and 1 at 3.31 Å)", "Au": "2 Hf at 2.87 Å, 4 In (2 at 2.87 and 2 at 2.90 Å), 2 Zr at 2.90 Å and 5 Pd (4 at 3.30 and 1 at 3.31 Å)", "In1": "4 Pd at 2.85 Å, 4 Au at 2.87 Å, 4 Hf at 3.30 Å and 2 Zr at 3.38 Å", "In2": "4 Au at 2.90 Å, 4 Pd at 2.91 Å, 4 Zr at 3.30 Å and 2 Hf at 3.38 Å"}, "lowest_mixture_of_other_formulas": [{"formula": "HfPdAu", "space_group": "I4mm", "share_of_atoms": 0.375, "formation_energy_eV_per_atom": -0.807, "structure_is_from": "OQMD"}, {"formula": "ZrAuIn", "space_group": "F-43m", "share_of_atoms": 0.3, "formation_energy_eV_per_atom": -0.617, "structure_is_from": "the Materials Project"}, {"formula": "Pd2In3", "space_group": "P-3m1", "share_of_atoms": 0.25, "formation_energy_eV_per_atom": -0.556, "structure_is_from": "the Materials Project"}, {"formula": "ZrPdAu", "space_group": "I4mm", "share_of_atoms": 0.075, "formation_energy_eV_per_atom": -0.796, "structure_is_from": "OQMD"}], "energy_above_that_mixture_meV_per_atom": 68}, "structure": {"cell": {"a": 4.67, "c": 6.765}, "sites": [["Hf", "1a", 0, 0, 0], ["Zr", "1c", 0.5, 0.5, 0.5], ["Pd", "2g", 0, 0.5, 0.2422], ["Au", "2g", 0, 0.5, 0.7531], ["In", "1b", 0.5, 0.5, 0], ["In", "1d", 0, 0, 0.5]], "relaxed_in": "r²SCAN", "before_relaxation": {"source": "a calculated one from the Open Quantum Materials Database", "space_group": "P-4m2", "cell": {"a": 4.734, "c": 6.716}, "sites": [["Hf", "1a", 0, 0, 0], ["Zr", "1c", 0.5, 0.5, 0.5], ["Pd", "2g", 0, 0.5, 0.2443], ["Au", "2g", 0, 0.5, 0.7535], ["In", "1b", 0.5, 0.5, 0], ["In", "1d", 0, 0, 0.5]]}}, "notes_on_the_results": {"notes": ["The formation energy is relative to hcp Hf, ω-Zr (lower in r²SCAN than its usual form), fcc Pd (ferromagnetic in r²SCAN, unlike the real metal; the moments lower that metal by about 10 meV per Pd atom), fcc Au and tetragonal In.", "No lower state came from starting with parallel or opposed spins."]}, "run_times": {"relaxation_and_ground_state": ["The learned potential PET-MAD, first guess at the structure, which DFT may not use (8 atoms): 10 s on 4 vCPUs (AMD EPYC).", "Our DFT code, r²SCAN single point, 10 runs: from 11 s (8 atoms, 216 k-points, light settings) to 49 s (16 atoms, 128 k-points, spin-polarised, light settings) on 4 vCPUs (AMD EPYC), summing to 4.2 min.", "Our DFT code, r²SCAN single point (16 atoms, 108 k-points, spin-polarised, light settings): 18 s on 16 vCPUs (AMD EPYC).", "Our DFT code, r²SCAN relaxation (8 atoms, 256 k-points, 7 steps): 40 s on 4 vCPUs (AMD EPYC).", "Our DFT code, r²SCAN single point with band energies (8 atoms, 294 k-points, bands at 157 k-points): 38 s on 4 vCPUs (AMD EPYC).", "Our DFT code, r²SCAN single point with density of states (8 atoms, 108 k-points, 864-point k-mesh for the density of states): 21 s on 4 vCPUs (AMD EPYC).", "Our DFT code, r²SCAN+SOC single point with density of states (8 atoms, 108 k-points, 864-point k-mesh for the density of states): 25 s on 16 vCPUs (AMD EPYC).", "Together these used 35 vCPU-minutes."]}}